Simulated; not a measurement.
{"formula": "Cu2TiS3", "space_group": "Cmc2_1", "property": "orbital make-up of the electronic states", "method": {"name": "r²SCAN, with Löwdin's projections of the states", "program": "our DFT code", "known_error": "In our tests on 61 crystals, our DFT code and VASP agreed within 0.05 eV on a centre and 1 point on a share nine times in ten, but another choice of orbitals often changes a share by 10 to 60% of itself, and typically moves a centre by 0.1 eV, or by 0.3 for an early metal's d and 0.7 for a metal's p."}, "notes": ["Our DFT code projects the states on free atoms' orbitals, made orthogonal by Löwdin's method, and our own script averages over energy, so counts and shares are approximate.", "A shell's centre is the mean energy of the middle 80% of its filled states, over all its element's atoms, and its marks are the means around their 10% and 90% points. Its count includes its share of the bonds, so a formally empty shell has one too.", "Energies are from the valence-band top, and states are counted down to −12 eV, or −17 for Ti 3d and S 3p. A shell may have gaps between its marks, so its centre is a mean and needn't be a level. Weight in a distant band can pull a mark far out, and the centre too.", "The shares of the highest filled and the lowest empty state are means over any states that are degenerate with them. Those within 0.3 eV can differ, since a flatter band nearby can outweigh that state.", "The rest of the states lies in shells that aren't named, such as most elements' outer s, or in no orbital, as between the atoms. Most metals' empty p shells aren't projected on, so their neighbours' counts and shares take in part of that weight.", "The remaining notes are on the crystal's structure and ground state.", "r²SCAN puts Cu's and Ag's filled d levels too high, so such a compound's gap is typically 0.6 to 1.1 eV too narrow, and can close."], "caution": "The crystal's structure or ground state is in some doubt; see the notes after the results.", "structure": {"cell": {"a": 10.96, "b": 6.468, "c": 6.284}, "sites": [["Cu", "8b", 0.1684, 0.1668, 0], ["Ti", "4a", 0, 0.3378, 0.4685], ["S", "4a", 0, 0.3209, 0.8414], ["S", "8b", 0.1665, 0.1626, 0.3608]], "relaxed_in": "r²SCAN", "starting_structure": "a calculated one from the Alexandria database"}, "values": {"filled_shells": {"Cu 3d": {"electrons_per_atom": 9.7, "centre_eV": -2.16, "lower_mark_eV": -4.2, "upper_mark_eV": -0.9}, "Ti 3d": {"electrons_per_atom": 2.7, "centre_eV": -2.96, "lower_mark_eV": null, "upper_mark_eV": -0.7}, "S 3p": {"electrons_per_atom": 4.8, "centre_eV": -4.04, "lower_mark_eV": -5.5, "upper_mark_eV": -1.1}}, "shares_within_0.3_eV_of_the_valence_band_top_percent": {"Cu 3d": 45, "S 3p": 41, "Ti 3d": 11, "the rest": 4}, "shares_within_0.3_eV_of_the_conduction_band_bottom_percent": {"Ti 3d": 75, "S 3p": 9, "Cu 3d": 5, "the rest": 10}, "shares_of_the_highest_filled_state_percent": {"S 3p": 45, "Cu 3d": 44, "Ti 3d": 8, "the rest": 3}, "shares_of_the_lowest_empty_state_percent": {"Ti 3d": 83, "Cu 3d": 3, "S 3p": 3, "the rest": 10}}, "ground_state": {"method": "r²SCAN", "program": "our DFT code", "energy_above_hull_meV_per_atom": 48, "magnetic_order": "none"}, "notes_on_the_results": {"notes": ["Part of Ti 3d lies far down, among the s bands, which pull its lower mark down to −7.4 eV, so that isn't given as a value.", "The remaining notes are on the crystal's structure and ground state.", "Another structure of this formula, one built by analogy with a form of Cu₂TiTe₃, in space group C2/m, lies 28 meV per atom below the crystal."]}, "run_times": {"this_property": ["Our DFT code, r²SCAN single point with density of states (12 atoms, 180 k-points, 900-point k-mesh for the density of states): 37 s on 16 vCPUs (AMD EPYC)."]}}